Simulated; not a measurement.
{"formula": "YCuO2", "space_group": "P6_3/mmc", "property": "band gap", "method": {"name": "HSE06, without phonons or spin–orbit coupling, but for the values that name the coupling", "program": "dft", "known_error": "In our tests on 80 compounds of Cu or Ag, HSE06 missed the measured gap by 0.35 eV on average, and was usually too narrow."}, "notes": ["The remaining notes are on the crystal's structure and ground state.", "r²SCAN binds monovalent Cu in oxides too weakly against divalent Cu and the metal, by about 0.1 eV for each Cu atom in our test against measurement. So it makes Cu₂O unstable against CuO and Cu, though the real one is stable."], "structure": {"cell": {"a": 3.533, "c": 11.329}, "sites": [["Y", "2a", 0, 0, 0], ["Cu", "2c", "1/3", "2/3", 0.25], ["O", "4f", "1/3", "2/3", 0.0904]], "relaxed_in": "r²SCAN", "starting_structure": "a calculated one from the Materials Project"}, "values": {"band_gap_eV": 3.95, "gap_type": "indirect", "valence_top_at": "H", "conduction_bottom_at": "M", "least_direct_gap_eV": 4.06, "least_direct_gap_at": "M", "band_gap_with_spin_orbit_eV": 3.93}, "measured": ["Measured on CuYO2 (phase not stated): optical gap 3.5 eV."], "ground_state": {"method": "r²SCAN", "program": "dft", "energy_above_hull_meV_per_atom": 20, "band_gap_eV": 2.96, "magnetic_order": "none"}, "notes_on_the_results": {"notes": ["The gap with spin–orbit coupling is HSE06's, less the 0.02 eV that the coupling takes from the gap in r²SCAN on this structure."]}, "run_times": {"this_property": ["HSE06 single point with band energies (8 atoms, 98 k-points, bands at 2 k-points): 15 s on 16 vCPUs (AMD EPYC).", "r²SCAN+SOC single point with band energies (8 atoms, 98 k-points, with a search for the band edges): 34 s on 16 vCPUs (AMD EPYC).", "Together these used 13 vCPU-minutes.", "Of these, the runs added for a study of the band edges with spin–orbit coupling used 9.1 vCPU-minutes."]}}